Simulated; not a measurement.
{"formula": "WAl12", "space_group": "Im-3", "property": "surface energy and work function", "of": {"face": "(1 0 0)", "termination": "4 Al, with WAl4 at 1.43 Å beneath it as cut"}, "method": {"name": "r²SCAN on a slab", "program": "dft", "known_error": "In our r²SCAN tests, work functions were 0.2 eV too low on average and up to 0.7 (37 faces of 16 crystals), and five elements' mean surface energies within 21% of measurement; compounds' are untested."}, "notes": ["The surface stress is rough: in our test on one face of a metal, it went from 0.8 to 1.9 N/m with the mesh and the thickness.", "The cut breaks 42.2 Al–Al (2.77 to 2.86 Å) and 7.0 W–Al (2.71 Å) bonds per nm², for the two new faces together.", "The slab is bare and stoichiometric. A learned potential (PET-OMat) chose its cut and starting positions, from which r²SCAN relaxed it. A reconstruction may have been missed, and no other thickness was tried.", "The values leave out spin–orbit coupling."], "structure": {"cell": {"a": 7.539}, "sites": [["W", "2a", 0, 0, 0], ["Al", "24g", 0, 0.1869, 0.3075]], "relaxed_in": "r²SCAN", "starting_structure": "a calculated one from the Materials Project", "slab": {"atoms": 39, "thickness_A": 11.3, "surface_cell": {"a": 7.54, "b": 7.54, "gamma": 90.0}}}, "values": {"surface_energy_J_per_m2": 1.27, "work_function_eV": 4.11, "tensile_surface_stress_averaged_over_directions_N_per_m": 0.9, "outer_atoms_move_out_from_slab_middle_A": {"Al": -0.21}}, "ground_state": {"method": "r²SCAN", "program": "dft", "energy_above_hull_meV_per_atom": 17, "magnetic_order": "none"}, "run_times": {"this_property": ["The learned potential PET-OMat, screening and relaxations of candidate slabs, 4 runs: from 32 s (at most 112 atoms, 1 face) to 3.0 min (at most 112 atoms, 8 faces) on 16 vCPUs, summing to 6.1 min.", "r²SCAN relaxation in a fixed cell, 5 runs (cell with vacuum): from 24 s (26 atoms, 36 k-points, 5 steps) to 24 min (52 atoms, 24 k-points, 18 steps) on 16 vCPUs (AMD EPYC), summing to 28 min.", "r²SCAN single point, 8 runs: from 9 s (26 atoms, 81 k-points, cell with vacuum) to 58 s (52 atoms, 54 k-points, cell with vacuum) on 16 vCPUs, summing to 3.8 min.", "Together these used 10 vCPU-hours.", "These runs were for 5 cuts of its faces together."]}}